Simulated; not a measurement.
{"material": "amorphous Si₅₂Y₁₉Ti₁₅Al₁₄ oxide", "family": "silicate glasses and oxynitrides", "design": {"base": "Si", "second": "Y", "second_percent": 19, "third": "Ti", "third_percent": 15, "fourth": "Al", "fourth_percent": 14, "nitrogen": 0}, "nominal_atomic_percent": {"Al": 4.94, "O": 64.73, "Si": 18.34, "Ti": 5.29, "Y": 6.7}, "method": "One cell of this glass, which learned potentials quenched from the melt and DFT then relaxed. One cell's values scatter about the glass's. Springs kept the hot anions from pairing. So fast a quench leaves more disorder than a real glass has, and the composition may really crystallise or unmix. VASP then calculated the cells in r²SCAN+rVV10 at one k-point, without spin. A cell counts as relaxed if no force is over 0.15 eV/Å. A learned potential proposes how the ions follow a strain or a field, and directions in which it slides are pinned. That can leave one cell's modulus a fifth too high. The moduli are Voigt's averages, an upper bound. Neighbours are counted within 1.32 times the cation's usual distance to its three nearest anions, and their means are over the cations. The mean bond length averages each kind of bond's median. The formation energy is from the elements' crystals and molecules, whose runs had their own cutoff and k-meshes, with no correction. The electrons' responses are plain r²SCAN's. The spectrum is of independent electrons on a finer mesh, with the empty bands raised by HSE06's shift. Tauc's line is fitted where α is 30,000 to 200,000 per cm, and no gap is given where it ends well below the cells' lowest transitions. The index is at 633 nm, from ε∞ in a finite field, with that spectrum's dispersion.", "check_against_measurements": {"summary": "Against measurements on dense films and bulk glasses of oxides and oxynitrides, this method's mean error, and its root-mean-square error in a change, were: density 1% low and 5% (45 cases); Young's modulus 18% low and 21% (29 cases); index 1% high and 3% (34 cases); dielectric constant κ 3% low and 37% (76 cases); Tauc gap 13% low and 23% (31 cases, and 1 with no value). Over amorphous materials of all sorts, they were 1% high and 2% for 50 bond lengths, and 1% high and 13% for 53 coordination numbers. No formation energy or thermal conductivity was compared.", "properties": {"density": {"bar": "met", "least_change_taken_as_resolved": "12%"}, "Young's modulus": {"bar": "missed, with an error in a change of 21% (23% among films), against a bar of 11% and 64% for predicting no change", "least_change_taken_as_resolved": "26%"}, "refractive index": {"bar": "missed, with an error in a change of 4.1% among films, against a bar of 3.5% and 19% for predicting no change", "least_change_taken_as_resolved": "7%"}, "dielectric constant κ": {"bar": "missed, with an error in a change of 37% (45% among films), against a bar of 15% and 90% for predicting no change", "least_change_taken_as_resolved": "45%"}, "Tauc gap": {"bar": "missed, with an error in a change of 23%, against a bar of 9% and 39% for predicting no change", "least_change_taken_as_resolved": "26%"}, "mean bond length": {"bar": "missed, with an error in a change of 2.7% among films, against a bar of 2% and 22% for predicting no change", "least_change_taken_as_resolved": "4%"}, "mean coordination number": {"bar": "missed, with an error in a change of 13% (15% among films), against a bar of 10% and 69% for predicting no change", "least_change_taken_as_resolved": "17%"}}}, "atoms_in_the_cell": {"Al": 5, "O": 66, "Si": 18, "Ti": 6, "Y": 7}, "density_g_per_cm3": 3.245, "youngs_modulus_gpa": 85.597, "mean_coordination": 4.694, "mean_bond_length_angstrom": 1.882, "formation_energy_ev_per_atom": -3.189, "static_dielectric_constant": 8.476, "refractive_index": 1.741, "tauc_gap_ev": 4.516, "bulk_modulus_gpa": 57.948, "shear_modulus_gpa": 34.135, "electronic_dielectric_constant": 2.959, "hse06_gap_between_levels_at_gamma_ev": 3.711, "failures": [], "structure_from_the_learned_potential": {"cubic_cell_side_angstrom": 11.051, "positions_angstrom": {"Al": [[2.667, 6.824, 4.289], [5.099, 9.891, 6.819], [1.132, 5.674, 10.635], [1.108, 5.124, 2.842], [3.283, 7.008, 9.062]], "O": [[5.344, 6.258, 5.91], [8.46, 4.115, 5.46], [2.65, 6.395, 10.494], [9.837, 8.528, 7.616], [7.5, 2.683, 9.309], [2.61, 5.087, 3.867], [6.224, 3.194, 4.545], [11.007, 6.706, 9.826], [3.34, 2.652, 1.09], [9.011, 10.891, 3.45], [5.451, 0.78, 0.526], [10.031, 8.022, 5.05], [8.652, 0.186, 8.88], [8.329, 1.401, 0.573], [4.058, 2.203, 3.71], [5.29, 10.226, 5.011], [0.707, 4.151, 9.726], [6.393, 8.581, 6.902], [5.626, 10.69, 8.292], [7.412, 5.274, 3.236], [10.87, 1.325, 10.226], [6.527, 7.982, 4.39], [10.675, 4.674, 3.776], [5.177, 9.431, 2.458], [10.916, 1.13, 2.165], [10.165, 1.799, 4.745], [2.299, 0.955, 10.245], [8.344, 2.821, 3.057], [2.131, 1.929, 5.575], [9.737, 2.968, 8.436], [9.638, 10.542, 5.992], [4.123, 9.508, 0.075], [5.064, 1.453, 6.291], [1.184, 6.998, 3.188], [5.6, 3.977, 7.386], [9.336, 8.636, 10.091], [3.505, 9.241, 6.812], [1.104, 0.88, 7.908], [7.636, 1.007, 5.357], [0.045, 7.999, 1.023], [4.819, 7.847, 9.268], [0.902, 9.414, 6.354], [1.851, 7.9, 8.298], [7.009, 5.15, 9.795], [9.942, 3.355, 1.313], [6.656, 9.24, 10.682], [3.613, 5.756, 7.896], [3.794, 3.972, 5.922], [5.402, 7.209, 0.789], [5.09, 3.068, 10.035], [0.674, 9.911, 9.633], [10.172, 5.228, 7.554], [7.16, 3.674, 0.785], [3.215, 0.084, 2.044], [9.456, 10.017, 1.197], [0.34, 9.661, 2.973], [2.519, 8.648, 1.882], [1.085, 4.895, 1.145], [3.915, 7.975, 4.117], [2.023, 7.106, 5.851], [1.325, 3.049, 3.032], [1.014, 3.48, 7.223], [3.329, 2.312, 7.903], [6.15, 0.921, 2.895], [7.865, 6.466, 6.431], [8.495, 7.55, 1.342]], "Si": [[10.292, 10.729, 2.432], [10.984, 4.02, 8.3], [9.568, 8.451, 0.623], [1.827, 2.094, 7.15], [4.565, 5.21, 6.805], [0.999, 8.348, 2.274], [5.251, 8.349, 10.725], [7.569, 3.96, 4.117], [6.538, 3.648, 10.215], [3.714, 9.677, 1.626], [5.206, 8.904, 4.035], [9.107, 0.561, 4.932], [10.372, 9.107, 6.156], [8.426, 2.804, 1.393], [6.616, 7.315, 5.895], [0.983, 0.416, 9.487], [2.136, 8.437, 6.764], [4.527, 2.794, 6.888]], "Ti": [[10.499, 2.823, 3.281], [9.052, 1.611, 9.681], [6.003, 1.366, 4.626], [4.366, 1.512, 1.882], [11.008, 8.284, 9.073], [2.737, 3.147, 4.324]], "Y": [[7.074, 6.025, 1.192], [1.196, 2.634, 0.591], [8.01, 4.393, 7.737], [7.584, 9.389, 8.68], [4.462, 0.983, 9.685], [9.856, 5.95, 5.46], [7.08, 10.678, 1.376]]}}, "structure_relaxed_by_dft": {"cubic_cell_side_angstrom": 11.007, "positions_angstrom": {"Al": [[2.659, 6.793, 4.302], [5.097, 9.94, 6.753], [1.181, 5.636, 10.602], [1.131, 5.086, 2.853], [3.289, 6.971, 9.013]], "O": [[5.284, 6.24, 5.858], [8.419, 4.073, 5.483], [2.688, 6.383, 10.47], [9.814, 8.454, 7.57], [7.446, 2.66, 9.298], [2.623, 5.056, 3.889], [6.16, 3.173, 4.549], [11.006, 6.648, 9.778], [3.359, 2.696, 1.139], [8.987, 10.837, 3.433], [5.445, 0.783, 0.52], [10.001, 8.001, 4.991], [8.66, 0.171, 8.839], [8.298, 1.395, 0.584], [4.05, 2.1, 3.732], [5.263, 10.226, 4.929], [0.744, 4.123, 9.691], [6.352, 8.592, 6.808], [5.65, 10.649, 8.263], [7.384, 5.252, 3.27], [10.821, 1.331, 10.222], [6.475, 7.954, 4.317], [10.641, 4.655, 3.774], [5.134, 9.409, 2.391], [10.889, 1.142, 2.162], [10.112, 1.795, 4.741], [2.291, 0.947, 10.23], [8.296, 2.799, 3.076], [2.099, 1.885, 5.545], [9.69, 2.979, 8.441], [9.567, 10.489, 5.987], [4.11, 9.497, 10.996], [5.053, 1.39, 6.309], [1.202, 6.96, 3.187], [5.586, 3.956, 7.357], [9.29, 8.54, 10.041], [3.498, 9.298, 6.763], [1.073, 0.853, 7.897], [7.58, 0.997, 5.338], [0.009, 7.91, 1.037], [4.835, 7.809, 9.164], [0.9, 9.408, 6.316], [1.883, 7.916, 8.28], [6.958, 5.129, 9.778], [9.878, 3.362, 1.336], [6.649, 9.223, 10.599], [3.572, 5.71, 7.852], [3.778, 3.908, 5.901], [5.384, 7.208, 0.741], [5.02, 3.043, 9.972], [0.65, 9.859, 9.653], [10.138, 5.231, 7.532], [7.079, 3.646, 0.81], [3.17, 0.095, 1.97], [9.453, 9.996, 1.159], [0.37, 9.622, 2.944], [2.498, 8.594, 1.775], [1.1, 4.877, 1.156], [3.862, 7.982, 4.072], [2.036, 7.104, 5.859], [1.326, 3.048, 3.03], [0.995, 3.449, 7.185], [3.296, 2.274, 7.878], [6.171, 0.92, 2.865], [7.804, 6.456, 6.399], [8.395, 7.584, 1.381]], "Si": [[10.273, 10.69, 2.414], [10.947, 4.017, 8.277], [9.509, 8.413, 0.626], [1.803, 2.058, 7.124], [4.534, 5.17, 6.764], [1.002, 8.29, 2.249], [5.251, 8.334, 10.619], [7.52, 3.925, 4.144], [6.466, 3.627, 10.188], [3.679, 9.644, 1.544], [5.163, 8.891, 3.968], [9.054, 0.556, 4.919], [10.333, 9.068, 6.121], [8.362, 2.796, 1.409], [6.56, 7.299, 5.834], [0.963, 0.408, 9.485], [2.149, 8.458, 6.743], [4.521, 2.749, 6.888]], "Ti": [[10.445, 2.816, 3.275], [9.01, 1.606, 9.662], [5.942, 1.332, 4.59], [4.359, 1.503, 1.873], [10.981, 8.229, 9.041], [2.732, 3.093, 4.309]], "Y": [[7.009, 6.011, 1.235], [1.204, 2.62, 0.606], [7.975, 4.395, 7.736], [7.579, 9.34, 8.6], [4.445, 0.928, 9.645], [9.791, 5.936, 5.43], [7.073, 10.611, 1.354]]}}, "run_times": ["melt and quench on the learned potential PET-MAD-S 1.6 (with VASP's single points, to correct its pressure), 6 runs (97 to 102 atoms): 8,826 to 9,874 s each on 4 vCPUs (AMD EPYC).", "r²SCAN+rVV10 relaxation in VASP, 6 runs (97 to 102 atoms): 362 to 1,295 s each on 16 vCPUs (AMD EPYC, Intel Xeon).", "r²SCAN response to a field in VASP, 4 runs (99 to 102 atoms): 1,465 to 2,212 s each on 16 vCPUs (AMD EPYC).", "r²SCAN response to a field in VASP (again, by damped steps, as the Born charges had missed their sum rule), 2 runs (99 to 102 atoms): 2,750 to 3,376 s each on 16 vCPUs (AMD EPYC).", "r²SCAN+rVV10 force constants in VASP, 4 runs (99 to 102 atoms): 496 to 1,151 s each on 16 vCPUs (AMD EPYC, Intel Xeon).", "r²SCAN+rVV10 elastic constants in VASP, 6 runs (97 to 102 atoms): 909 to 2,696 s each on 16 vCPUs (AMD EPYC, Intel Xeon).", "HSE06 levels in VASP, 4 runs (99 to 102 atoms): 145 to 274 s each on 16 vCPUs (AMD EPYC, Intel Xeon).", "r²SCAN optical spectrum in VASP, 4 runs (99 to 102 atoms): 454 to 753 s each on 16 vCPUs (AMD EPYC, Intel Xeon)."]}